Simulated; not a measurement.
{"formula": "CeFeRhSi2", "space_group": "I-4m2", "property": "plasma frequency and Fermi velocity", "method": {"name": "r²SCAN", "program": "The DFT code and BoltzTraP2 26.3.1", "known_error": "In our tests on 28 metals, its plasma frequencies missed the measured ones by 13% in the median and were mostly too high, most of all in the magnets Fe and FeSn, at 1.7 and 2.6 times the measured."}, "notes": ["BoltzTraP2 interpolated the bands from 988 irreducible k-points. The sums over the Fermi surface are at 300 K, without spin–orbit coupling, averaged over magnetic domains. The plasma frequency is Drude's, unscreened. All electrons are taken to have one mean free path λ, which isn't calculated. Correlations that make electrons heavier are left out.", "These are the figures of the magnetic order that is given, and can change much with that order.", "Where Ce's 4f states lie at the Fermi level, their correlation can make the real velocity and plasma frequency far lower.", "The remaining notes are on the crystal's structure and ground state.", "r²SCAN leaves the 4f electron of trivalent Ce at the Fermi level, which can make an insulator a metal. A partly filled 4f shell has several states in r²SCAN, and a calculation can end in one that is up to 0.1 eV per atom above the lowest. r²SCAN puts the magnetic metals Cr, Fe and Co too low in energy beside many of their compounds, so one that has been made can seem unstable, most of all where that element is among its competing phases.", "r²SCAN can give a metal moments that are too large, or that the real one lacks, and can choose the wrong order."], "caution": "The crystal's structure or ground state is in some doubt; see the notes after the results.", "structure": {"cell": {"a": 4.081, "c": 9.849}, "sites": [["Ce", "2a", 0, 0, 0], ["Fe", "2c", 0, 0.5, 0.25], ["Rh", "2d", 0, 0.5, 0.75], ["Si", "4e", 0, 0, 0.3699]], "relaxed_in": "r²SCAN", "starting_structure": "a calculated one, made by putting other elements into a structure from the Materials Project or the Crystallography Open Database and relaxing it with the learned potential PET-OMat"}, "values": {"plasma_frequency_eV": 2.05, "rms_fermi_velocity_1e5_m_per_s": 1.95, "resistivity_times_mean_free_path_1e-16_ohm_m2": 26.0, "lowest_plasma_frequency_eV": 1.79, "highest_plasma_frequency_eV": 2.48, "resistivity_times_mean_free_path_along_best_axis_1e-16_ohm_m2": 18.2, "resistivity_times_mean_free_path_along_worst_axis_1e-16_ohm_m2": 33.1}, "ground_state": {"method": "r²SCAN", "program": "dft", "energy_above_hull_meV_per_atom": 15, "magnetic_order": "antiferromagnetic"}, "notes_on_the_results": {"notes": ["The plasma frequency is 1.79 eV in the ab plane and 2.48 along c, with a root mean square of 2.05. On their own k-mesh, these sums have 0.69 states per eV and atom at the Fermi level.", "The resistivity times λ is 33.1 × 10⁻¹⁶ Ω m² in the ab plane and 18.2 along c, with a harmonic mean of 26.0.", "The remaining notes are on the crystal's structure and ground state.", "In its magnetic order, a distortion strains the crystal by up to 0.3% and shifts atoms by up to 0.02 Å, which is averaged out in the structure that is given."]}, "run_times": {"this_property": ["r²SCAN single point with band energies, 6 runs (10 atoms, 576 k-points, spin-polarised): from 53 s (bands at 134 k-points) to 1.8 min (bands at 320 k-points) on 16 vCPUs (Intel Xeon), summing to 7.5 min.", "BoltzTraP2, band interpolation and Boltzmann transport, 3 runs (10 atoms, 16 bands): from 5 s (134 irreducible k-points) to 11 s (988 irreducible k-points) on 4 vCPUs (AMD EPYC), summing to 21 s.", "Together these used 2.0 vCPU-hours."]}}